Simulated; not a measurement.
{"material": "amorphous Nb₅₇Ti₄₃ oxide", "nominal_atomic_percent": {"Nb": 17.35, "O": 69.56, "Ti": 13.09}, "how_its_cells_were_made": "The learned potential PET-MAD-S 1.6 cooled 6 melts of about 101 atoms (starting temperature 3100 to 3700 K) at 68 to 81 K/ps, with its pressure corrected to DFT's, to 45% of their starting temperature, and then to 300 K in a few ps. VASP, in r²SCAN+rVV10 without spin, then relaxed each glass's atoms and volume at 0 K. Springs kept the hot anions from pairing. So fast a quench leaves more disorder than a real glass has, and the composition may really crystallise or unmix.", "cell": "Number 1 of 6. One cell's values scatter about the glass's.", "atoms_in_the_cell": {"Nb": 18, "O": 71, "Ti": 13}, "structure": {"method": "A learned potential's quench, last relaxed in r²SCAN+rVV10 by our DFT code.", "cubic_cell_side_angstrom": 11.042, "positions_angstrom": {"Nb": [[8.64, 0.35, 2.49], [7.38, 3.8, 9.03], [2.78, 8.35, 3.87], [8.22, 7.99, 1.71], [9.82, 6.46, 7.77], [1.17, 5.2, 2.53], [0.99, 10.11, 1.7], [8.43, 9.49, 9.3], [3.88, 3.27, 1.99], [5.63, 10.15, 3.35], [3.1, 5.27, 5.74], [6.62, 8.55, 6.51], [3.05, 7.96, 8.59], [9.36, 5.97, 4.57], [4.16, 1.91, 10.22], [10.22, 9.04, 4.78], [2.28, 4.68, 8.82], [10.74, 2.66, 4.41]], "O": [[5.1, 4.78, 2.42], [7.25, 8.32, 8.33], [4.31, 0.3, 3.51], [0.04, 9.72, 6.3], [4.47, 0.13, 10.53], [1.19, 1.94, 5.35], [4.46, 8.47, 7.47], [8.46, 2.18, 8.53], [8.6, 8.68, 11.03], [6.61, 4.39, 10.58], [1.47, 0.42, 3.06], [4.8, 4.83, 5.27], [1.96, 6.83, 2.79], [7.84, 1.18, 1.05], [5.55, 9.87, 5.5], [0.49, 3.27, 2.89], [1.94, 10.6, 0.22], [0.36, 8.37, 0.93], [8.19, 8.65, 5.62], [8.24, 10.75, 7.51], [10.14, 6.74, 9.89], [3.83, 8.41, 10.23], [8.89, 3.47, 10.87], [6.65, 1.5, 6.53], [2.38, 9.67, 7.73], [2.77, 7.14, 5.31], [3.68, 3.9, 9.66], [8.79, 5.12, 8.93], [0.21, 5.43, 0.64], [3.35, 2.54, 3.58], [8.48, 5.73, 6.43], [3.11, 6.17, 7.65], [6.53, 7.31, 1.89], [7.25, 3.54, 5.02], [10.15, 4.23, 5.14], [9.43, 10.55, 4.21], [5.39, 2.55, 0.9], [6.41, 4.47, 7.6], [7.58, 3.81, 2.22], [4.61, 8.44, 3.66], [1.13, 8.38, 9.24], [1.95, 4.82, 4.37], [3.02, 1.5, 8.76], [9.23, 7.79, 3.33], [2.8, 9.97, 4.99], [5.21, 9.84, 1.54], [8.51, 6.06, 1.1], [3.0, 2.15, 0.65], [10.41, 7.12, 5.63], [5.17, 10.86, 7.89], [9.2, 1.94, 3.45], [7.46, 5.85, 4.03], [5.99, 2.2, 9.32], [2.75, 9.18, 2.02], [7.25, 10.76, 9.79], [2.19, 6.28, 9.96], [9.89, 8.37, 8.03], [2.66, 3.81, 6.96], [0.47, 0.8, 7.71], [10.11, 10.57, 9.18], [1.07, 3.27, 8.73], [6.08, 6.9, 6.03], [3.25, 0.97, 6.27], [2.61, 4.54, 1.48], [7.57, 9.7, 2.45], [9.43, 1.7, 5.99], [0.69, 9.0, 3.64], [0.37, 5.72, 7.72], [10.17, 10.72, 1.62], [10.4, 5.6, 3.08], [6.97, 0.64, 3.79]], "Ti": [[6.62, 0.74, 8.24], [7.27, 2.91, 0.77], [0.39, 9.74, 8.09], [9.54, 5.18, 10.92], [1.88, 1.99, 7.44], [0.67, 7.15, 10.7], [6.62, 5.06, 5.86], [2.64, 0.92, 4.37], [3.75, 9.78, 0.44], [6.73, 5.46, 2.35], [9.56, 1.0, 7.69], [7.66, 1.81, 5.13], [3.89, 10.27, 6.64]]}}, "density": {"method": "The volume that VASP's r²SCAN+rVV10 gave after the learned potential's quench.", "known_error": "It was 4% from the measured density (root mean square) in 45 oxide glasses and dense films.", "g_per_cm3": 4.23}, "thermal_conductivity": {"method": "Calculated by the harmonic theory of Allen and Feldman, in r²SCAN+rVV10 without spin, by our plane-wave PAW DFT code. That relaxed the cell's atoms again at its volume, to 0.003 eV/Å, and found its force constants by perturbation theory, at 500 eV and Γ. They were interpolated to 4×4×4 wavevectors, with the long-ranged forces of the Born charges. A mode's diffusivity sums its couplings to the others by the heat flux, and we gave that sum's delta function a Gaussian's standard deviation of 1.1 meV, which is four spacings of the lower half of the modes. The modes have Bose–Einstein statistics, and the structure is frozen at every temperature. Anharmonicity, the long free paths of sound waves, any electrons' heat and a film's interfaces are left out.", "known_error": "It usually reads low, and it failed its check on films. For about 55 bulk oxide glasses at room temperature, it gave a median 0.8 of the measured value, and 0.65 to 1.1 for eight in ten. About a quarter of those were measured as diffusivities, which we multiplied by our own heat capacities. For 19 oxide and nitride films the median was 0.8 too, but that range was 0.5 to 1.6, and it predicted the changes between one laboratory's films no better than assuming none. In–Zn and In–Ga–Zn oxides read 0.45 to 0.75, and no oxide of Hf or Zr could be checked. Other temperatures are nearly unchecked, and the cold values can be much lower still, as Si₃N₄'s was at 100 K.", "at_300_k_w_per_m_k": 0.906, "along_x_y_and_z_at_300_k_w_per_m_k": [0.888, 0.959, 0.87], "by_temperature_w_per_m_k": {"100 K": 0.442, "150 K": 0.62, "200 K": 0.747, "250 K": 0.839, "300 K": 0.906, "400 K": 0.993, "500 K": 1.04, "600 K": 1.08}}, "dielectric_response": {"method": "Perturbation theory in r²SCAN+rVV10 by our DFT code, on a shifted 2×2×2 mesh, with the ions' part from the harmonic modes at Γ. One soft mode can dominate that part in a cell.", "known_error": "These weren't themselves checked against measurements. In 356 oxide cells both constants were a median 2% above those of a method in VASP, whose static constant erred by about 25% against measured oxides. That one was 1.6 to 1.8 times too high for five of nine films with much La or Zr, and only 0.4 to 0.6 of the four highest measured constants, those of Nb₂O₅, SrTa₂O₆, LaLuO₃ and a bismuth borate.", "electronic_dielectric_constant": 4.97, "static_dielectric_constant": 24.7, "mean_born_charges_e": {"Nb": 6.36, "O": -2.59, "Ti": 5.36}}, "run_times": ["r²SCAN+rVV10 relaxation, perturbation theory with a field and Allen–Feldman sums in our DFT code (102 atoms): 606 s on 16 vCPUs (AMD EPYC)."]}